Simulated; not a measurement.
{"formula": "YNiIr2B", "space_group": "P4/mmm", "property": "optical response and colour of a metal", "method": {"name": "r²SCAN", "program": "dft", "known_error": "In our tests on 21 metals, its reflectance near 633 nm missed the measured one by 4 percentage points in the median, but by 19 to 28 in copper, TiN and AuAl₂, and in an earlier test by 38 in VN."}, "notes": ["The spectrum is that of independent particles, without local fields or spin–orbit coupling. The free electrons' damping isn't calculated, but taken as 0.1 eV. The transitions between bands are smeared by 0.1 eV, and their lifetimes, which would smooth peaks and dips, are left out.", "A reflectance is a flat surface's at normal incidence, and the colour is that of its mirror reflection in daylight. They and ε are means over polarisations. The film is free-standing and has that mean ε, and the sunlight is AM1.5G. The sphere is far smaller than the wavelength, and a value for a range is a mean over photon energy.", "The lowest plasmon is taken as the first energy at which ε₁ rises through zero with an ε₂ under 2, or under 5 if that zero is sharp. The strongest peak of energy loss can lie far higher. Over 8 eV ε₁ often grazes zero, so the plasmon can be many eV wide, and another zero could have counted. Its energy hasn't been tested against measurement."], "values": {"unscreened_plasma_energy_of_free_electrons_eV": 2.24, "least_unscreened_plasma_energy_over_polarisations_eV": 2.16, "polarisation_of_plasmon_and_onset": "none, as they are those of the mean ε", "lowest_plasmon_eV": 14.5, "interband_onset_eV": null, "reflectance_percent": {"450 nm": 51, "550 nm": 54, "633 nm": 54, "650 nm": 54}, "permittivity_at_633_nm": {"ε1": 6.9, "ε2": 25}, "interband_ε2": {"0.5 eV": 26, "0.75 eV": 36, "1 eV": 24, "1.25 eV": 23, "1.5 eV": 23, "2 eV": 24, "3 eV": 14, "5 eV": 9.8}, "colour_CIELAB": {"L*": 78, "a*": -2, "b*": 3, "C*": 3}, "sunlight_absorbed_by_an_opaque_piece_percent": 48, "daylight_through_a_10_nm_film_percent": 20, "width_of_hyperbolic_range_eV": 0.0, "absorption_of_a_small_sphere_in_water_um2_per_um3": {"400 to 700 nm": 13, "700 to 1350 nm": 3.8}, "mean_interband_ε2_from_800_to_2500_nm": 26}, "structure": {"cell": {"a": 4.177, "c": 4.06}, "sites": [["Y", "1a", 0, 0, 0], ["Ni", "1c", 0.5, 0.5, 0], ["Ir", "2e", 0, 0.5, 0.5], ["B", "1d", 0.5, 0.5, 0.5]], "relaxed_in": "r²SCAN", "starting_structure": "a calculated one from the Alexandria database"}, "ground_state": {"method": "r²SCAN", "program": "dft", "energy_above_hull_meV_per_atom": 51, "magnetic_order": "none"}, "notes_on_the_results": {"notes": ["The free electrons' plasma energy is 2.24 eV (2.3 across c and 2.2 along c). The mean ε₁ first rises through zero at 0.29 eV, but with an ε₂ of 40 that is too damped to count as a plasmon. The lowest zero that is sharp, or has little loss, is the plasmon at 14.50 eV.", "Up to 8 eV, the mean ε₂ of the transitions between bands has local peaks of 38 at 0.8 eV and 27 at 1.8 eV. It is already over 1 at 0.3 eV, the lowest energy that is looked at, so no onset is given. A clear window, in which it stays under 1 just above the plasmon, is looked for only where the plasmon lies under 5 eV.", "At 633 nm, by axis, ε is 11 + 21i across c and −1.2 + 35i along c. Depending on the polarisation, it reflects 49% across c and 63% along c, a contrast of 13 points by the unrounded values.", "The absorption of a small sphere of it in water has no strong, clear peak between 0.5 and 5 eV, but rises to 42 μm² per μm³ by 5 eV. The sphere's plasmon needs ε₁ near −3.5 and a small ε₂.", "From 6.57 eV to 7.91 eV, ε₁ is negative for one polarisation and positive for another, and that is the widest of several such stretches. But to count as hyperbolic it has to be larger in size than ε₂ in both, and no such range is 0.05 eV wide. Within that stretch it comes nearest at 7.32 eV, where ε is −1.9 + 6.5i across c and 0.75 + 6.1i along c."]}, "run_times": {"this_property": ["r²SCAN single point with independent-particle optics (5 atoms, 864 k-points, 77 bands, k·p interpolation between the k-points): 60 s on 4 vCPUs (AMD EPYC)."]}}